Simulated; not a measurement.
{"formula": "YIn2Sn", "space_group": "I-4m2", "property": "plasma frequency and Fermi velocity", "method": {"name": "r²SCAN", "program": "The DFT code and BoltzTraP2 26.3.1", "known_error": "In our tests on 28 metals, its plasma frequencies missed the measured ones by 13% in the median and were mostly too high, most of all in the magnets Fe and FeSn, at 1.7 and 2.6 times the measured."}, "notes": ["BoltzTraP2 interpolated the bands from 1224 irreducible k-points. The sums over the Fermi surface are at 300 K, without spin–orbit coupling. The plasma frequency is Drude's, unscreened. All electrons are taken to have one mean free path λ, which isn't calculated. Correlations that make electrons heavier are left out.", "The remaining notes are on the crystal's structure and ground state.", "r²SCAN puts grey tin, the reference for Sn, about 0.1 eV per atom too far below white tin, the metal (against the real difference in Mehl et al., arXiv:2010.07168). So a metal's formation energy can be about 0.1 eV too high for each Sn atom, as our fit to measured intermetallics also finds, with a wide scatter. That changes its energy above the hull only where elemental Sn is a competing phase."], "caution": "The crystal's structure or ground state is in some doubt; see the notes after the results.", "structure": {"cell": {"a": 4.465, "c": 10.04}, "sites": [["Y", "2a", 0, 0, 0], ["In", "2b", 0, 0, 0.5], ["In", "2c", 0, 0.5, 0.25], ["Sn", "2d", 0, 0.5, 0.75]], "relaxed_in": "r²SCAN", "starting_structure": "a calculated one from the Alexandria database"}, "values": {"plasma_frequency_eV": 5.41, "rms_fermi_velocity_1e5_m_per_s": 8.15, "resistivity_times_mean_free_path_1e-16_ohm_m2": 14.7, "lowest_plasma_frequency_eV": 5.08, "highest_plasma_frequency_eV": 5.56, "resistivity_times_mean_free_path_along_best_axis_1e-16_ohm_m2": 14.2, "resistivity_times_mean_free_path_along_worst_axis_1e-16_ohm_m2": 15.8}, "ground_state": {"method": "r²SCAN", "program": "dft", "energy_above_hull_meV_per_atom": 38, "magnetic_order": "none"}, "notes_on_the_results": {"notes": ["The plasma frequency is 5.56 eV in the ab plane and 5.08 along c, with a root mean square of 5.41. On their own k-mesh, these sums have 0.42 states per eV and atom at the Fermi level.", "The resistivity times λ is 14.2 × 10⁻¹⁶ Ω m² in the ab plane and 15.8 along c, with a harmonic mean of 14.7.", "The remaining notes are on the crystal's structure and ground state.", "Another structure of this formula, one from Alexandria in space group P4/mmm, lies 25 meV per atom below the crystal."]}, "run_times": {"this_property": ["r²SCAN single point with band energies, 6 runs (4 atoms, 512 k-points): from 26 s (bands at 89 k-points) to 50 s (bands at 320 k-points) on 4 vCPUs (Intel Xeon), summing to 4.0 min.", "r²SCAN single point with band energies (4 atoms, 512 k-points, bands at 1,224 k-points): 14 s on 16 vCPUs (AMD EPYC).", "BoltzTraP2, band interpolation and Boltzmann transport, 4 runs (4 atoms, 4 bands): from 6 s (180 irreducible k-points) to 14 s (1,224 irreducible k-points) on 4 vCPUs (AMD EPYC), summing to 37 s.", "Together these used 22 vCPU-minutes."]}}